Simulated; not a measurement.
{"formula": "Ba4BiTe2", "space_group": "I4_1/amd", "property": "band gap", "method": {"name": "HSE06, without phonons or spin–orbit coupling", "program": "dft", "known_error": "In our tests HSE06 left no gap in two magnets that are measured to have one of about 1 eV or more."}, "notes": ["The calculation keeps the crystal's symmetry, so it could miss a gap that needs orbitals or charges to order, or atoms to pair."], "caution": "The crystal's structure or ground state is in some doubt; see the notes after the results.", "structure": {"origin_choice": 2, "cell": {"a": 10.976, "c": 10.718}, "sites": [["Ba", "16h", 0, 0.064, 0.1884], ["Bi", "4a", 0, 0.75, 0.125], ["Te", "8d", 0, 0, 0.5]], "relaxed_in": "r²SCAN+rVV10", "starting_structure": "a calculated one from the Alexandria database"}, "values": {"band_gap_eV": 0.0}, "ground_state": {"method": "r²SCAN+rVV10", "program": "dft", "energy_above_hull_meV_per_atom": 109, "band_gap_eV": 0.0, "band_gap_with_spin_orbit_eV": 0.0, "magnetic_order": "ferromagnetic"}, "notes_on_the_results": {"notes": ["The valence and conduction bands overlap, by at least 0.34 eV.", "It isn't counted as a half-metal in HSE06: the minority spin has a gap of 1.77 eV, but the Fermi level lies at or beyond its upper edge.", "The remaining notes are on the crystal's structure and ground state.", "DFT often gives a metal weak moments that the real one lacks, so this one's may not be real."]}, "run_times": {"this_property": ["HSE06 single point with band energies (14 atoms, 3×3×3 k-mesh, bands at 9 k-points, spin-polarised): 1.7 min on 32 vCPUs (Intel Xeon)."]}}